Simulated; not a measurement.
{"formula": "ZrWMo14", "space_group": "Cmmm", "property": "optical response and colour of a metal", "method": {"name": "r²SCAN", "program": "dft", "known_error": "In our tests on 21 metals, its reflectance near 633 nm missed the measured one by 4 percentage points in the median, but by 19 to 28 in copper, TiN and AuAl₂, and in an earlier test by 38 in VN."}, "notes": ["The spectrum is that of independent particles, without local fields or spin–orbit coupling. The free electrons' damping isn't calculated, but taken as 0.1 eV. The transitions between bands are smeared by 0.1 eV, and their lifetimes, which would smooth peaks and dips, are left out.", "A reflectance is a flat surface's at normal incidence, and the colour is that of its mirror reflection in daylight. They and ε are means over polarisations. The film is free-standing and has that mean ε, and the sunlight is AM1.5G. The sphere is far smaller than the wavelength, and a value for a range is a mean over photon energy.", "The lowest plasmon is taken as the first energy at which ε₁ rises through zero with an ε₂ under 2, or under 5 if that zero is sharp. The strongest peak of energy loss can lie far higher. Over 8 eV ε₁ often grazes zero, so the plasmon can be many eV wide, and another zero could have counted. Its energy hasn't been tested against measurement."], "values": {"unscreened_plasma_energy_of_free_electrons_eV": 7.38, "least_unscreened_plasma_energy_over_polarisations_eV": 7.11, "polarisation_of_plasmon_and_onset": "none, as they are those of the mean ε", "lowest_plasmon_eV": 11.12, "interband_onset_eV": null, "reflectance_percent": {"450 nm": 60, "550 nm": 60, "633 nm": 61, "650 nm": 61}, "permittivity_at_633_nm": {"ε1": -0.74, "ε2": 30}, "interband_ε2": {"0.5 eV": 44, "0.75 eV": 30, "1 eV": 28, "1.25 eV": 31, "1.5 eV": 32, "2 eV": 29, "3 eV": 23, "5 eV": 18}, "plasmonic_quality_−ε1/ε2_at_633_nm": 0.02, "colour_CIELAB": {"L*": 82, "a*": 0, "b*": 0, "C*": 0}, "sunlight_absorbed_by_an_opaque_piece_percent": 33, "daylight_through_a_10_nm_film_percent": 14, "width_of_hyperbolic_range_eV": 0.0, "absorption_of_a_small_sphere_in_water_um2_per_um3": {"400 to 700 nm": 9.4, "700 to 1350 nm": 4.0}, "mean_interband_ε2_from_800_to_2500_nm": 31}, "structure": {"cell": {"a": 6.34, "b": 8.972, "c": 8.969}, "sites": [["Zr", "2a", 0, 0, 0], ["W", "2b", 0.5, 0, 0], ["Mo", "2c", 0.5, 0, 0.5], ["Mo", "2d", 0, 0, 0.5], ["Mo", "4e", 0.25, 0.25, 0], ["Mo", "4f", 0.25, 0.25, 0.5], ["Mo", "8n", 0, 0.2509, 0.2521], ["Mo", "8o", 0.2529, 0, 0.2558]], "relaxed_in": "r²SCAN", "starting_structure": "a calculated one from the Alexandria database"}, "ground_state": {"method": "r²SCAN", "program": "dft", "energy_above_hull_meV_per_atom": 19, "magnetic_order": "none"}, "notes_on_the_results": {"notes": ["The free electrons' plasma energy is 7.38 eV (7.6 along a, 7.4 along b and 7.1 along c). The mean ε₁ first rises through zero at 2.03 eV, but with an ε₂ of 30 that is too damped to count as a plasmon. The lowest zero that is sharp, or has little loss, is the plasmon at 11.12 eV.", "The mean ε₂ of the transitions between bands is already over 1 at 0.3 eV, the lowest energy that is looked at, so no onset is given. A clear window, in which it stays under 1 just above the plasmon, is looked for only where the plasmon lies under 5 eV.", "The absorption of a small sphere of it in water has no strong, clear peak between 0.5 and 5 eV, but rises to 24 μm² per μm³ by 5 eV. The sphere's plasmon needs ε₁ near −3.5 and a small ε₂.", "From 3.37 eV to 3.61 eV, ε₁ is negative for one polarisation and positive for another, and that is the widest of several such stretches. But to count as hyperbolic it has to be larger in size than ε₂ in both, and no such range is 0.05 eV wide. Within that stretch it comes nearest at 3.45 eV, where ε is −0.40 + 22i along a, 0.41 + 22i along b and −0.11 + 22i along c."]}, "run_times": {"this_property": ["r²SCAN single point with independent-particle optics (16 atoms, 256 k-points, 274 bands, k·p interpolation between the k-points): 2.6 min on 16 vCPUs (AMD EPYC)."]}}